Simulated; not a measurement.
{"formula": "CuScSnSe3", "space_group": "Pnma", "property": "band gap", "method": {"name": "HSE06, without phonons or spin–orbit coupling, but for the values that name the coupling", "program": "dft", "known_error": "In our tests on 80 compounds of Cu or Ag, HSE06 missed the measured gap by 0.35 eV on average, and was usually too narrow."}, "notes": ["HSE06's band edges were sought on its k-mesh, at points where the ground state's bands lie at or near their edges, and where its own levels pointed to a narrower gap. So a place that symmetry doesn't fix is usually taken from those bands, and is only rough.", "The change that spin–orbit coupling makes to the gap is from HSE06 made self-consistent with it.", "Coordinates of k are in the reciprocal axes of the conventional cell."], "structure": {"cell": {"a": 9.972, "b": 3.947, "c": 14.482}, "sites": [["Cu", "4c", 0.1456, 0.25, 0.1276], ["Sc", "4c", 0.3393, 0.25, 0.4598], ["Sn", "4c", 0.4508, 0.25, 0.8405], ["Se", "4c", 0.225, 0.25, 0.2874], ["Se", "4c", 0.3272, 0.25, 0.0171], ["Se", "4c", 0.4941, 0.25, 0.6128]], "relaxed_in": "r²SCAN", "starting_structure": "a calculated one from the Open Quantum Materials Database"}, "values": {"band_gap_eV": 2.02, "gap_type": "indirect", "valence_top_at": "near k = (0.25, 0, 0.5)", "conduction_bottom_at": "zone-boundary point k = (0, 0.5, 0.5)", "least_direct_gap_eV": 2.11, "least_direct_gap_at": "Γ", "band_gap_with_spin_orbit_eV": 1.96, "least_direct_gap_with_spin_orbit_eV": 2.02}, "ground_state": {"method": "r²SCAN", "program": "dft", "energy_above_hull_meV_per_atom": 24, "band_gap_eV": 1.42, "band_gap_with_spin_orbit_eV": 1.34, "magnetic_order": "none"}, "run_times": {"this_property": ["HSE06 single point with band energies (24 atoms, 32 k-points, bands at 5 k-points): 53 s on 32 vCPUs (AMD EPYC).", "HSE06 single point with band energies (24 atoms, 10 k-points, bands at 2 k-points): 35 s on 16 vCPUs (AMD EPYC).", "HSE06+SOC single point with band energies (24 atoms, 10 k-points, bands at 2 k-points): 3.3 min on 32 vCPUs (AMD EPYC).", "Together these used 2.4 vCPU-hours."]}}